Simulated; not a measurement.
{"formula": "SnO2", "space_group": "P4_2/mnm", "property": "a dopant's or impurity's charge states, levels and formation energy", "of": {"defect": "interstitial F"}, "series": ["Guests between the atoms in SnO2 (P4_2/mnm)", "F between the atoms in different crystals"], "results": {"r²SCAN": {"method": {"name": "r²SCAN supercell at one k-point, searched from several starting structures in PBEsol, corrected for its size, and set against HSE06's band edges, with the energies of the states that are stable or nearly so from a larger supercell of 144 atoms", "program": "VASP 6.6.1 for the supercells and the alignment of the band edges, and our DFT code for the host's permittivities, gap in HSE06 and competing phases, with our own scripts for the search, the relaxations and the size correction", "known_error": "As it's run here, against 10 measured levels of interstitials (all in Si or Ge), this method was 0.08 eV off on average, or 7% of the gap (18% at worst), where guessing mid-gap is 27% off. Any that it didn't find in the gap (2) count as at its edge. That passed our mark. The tests of the method as it's run here weren't blind: the calculation, and our rules for which values count, were refined after results on those cases had been seen, though nothing was fitted to them. Formation energies were checked only for 8 interstitial 3d metals in Si, and were 0.43 eV (16%) from measured ones on average, and mostly too low.", "formation_energies": "They are VASP's, all lowered by 0.04 eV, which is our DFT code's difference from it on single points at a charge of +1, each with its own elements. That is because VASP's PAW files here are lighter. At a charge of −1 the shifted energy still lies about 0.11 eV below our DFT code's."}, "values": {"host_band_gap_in_HSE06_eV": 2.85, "stable_charges": [1, -1], "further_charges_may_be_stable": true, "transition_levels": [{"charges": "+1/-1", "above_valence_band_eV": 1.91, "below_conduction_band_eV": 0.94}], "formation_energy_with_fermi_level_at_valence_band_top_eV": {"+1": 1.52, "0": 3.68, "-1": 5.33}, "formation_energy_with_fermi_level_in_mid_gap_eV": 2.94, "growth_for_these_energies": {"favours_the_defect": "most", "chemical_potentials_from_elements_at_0_K_eV": {"F": -2.43}, "in_equilibrium_with": ["O₂ gas at 1000 K and 1 bar", "solid SnF₄ from the Materials Project"]}, "capture_of_a_carrier": {"charge_before": -1, "captures": "hole", "zero_phonon_line_eV": 1.66, "relaxation_energy_eV": null, "mean_phonon_energy_meV": null, "huang_rhys_factor": null, "classical_barrier_to_nonradiative_capture_eV": null, "emission_peak_if_radiative_eV": null, "emission_width_at_300_K_eV": null}}, "bader_charges": {"method": "Bader's partition of r²SCAN's density in our DFT code, on VASP's structures and spins, in units of e. They are usually much smaller than formal charges.", "by_the_cell's_charge": {"+2": {"guest": -0.78, "nearest_neighbours": [{"element": "Sn", "count": 3, "mean_charge": 2.64, "in_the_perfect_crystal": 2.63}, {"element": "O", "count": 2, "mean_charge": -0.85, "in_the_perfect_crystal": -1.31}]}, "+1": {"guest": -0.79, "nearest_neighbours": [{"element": "Sn", "count": 3, "mean_charge": 2.65, "in_the_perfect_crystal": 2.63}, {"element": "O", "count": 2, "mean_charge": -1.0, "in_the_perfect_crystal": -1.31}]}, "−1": {"guest": -0.83, "nearest_neighbours": [{"element": "Sn", "count": 4, "mean_charge": 2.61, "in_the_perfect_crystal": 2.63}, {"element": "O", "count": 4, "mean_charge": -1.27, "in_the_perfect_crystal": -1.31}]}}}, "second_code": {"method": "Our DFT code repeated the stable states in r²SCAN as single points on VASP's structures and spins, with its own PAW files and its own energies of the elements. It then searched each for a lower electronic state, with the spin free and the atoms held. The structures, the band edges, any change in a larger supercell and any hydrogen-like estimate are taken from the first calculation, so those aren't checked.", "levels_above_valence_band": {"(+1/−1)": {"VASP_eV": 1.91, "dft_eV": 1.96, "difference_as_percent_of_the_gap": 2.0}}, "formation_energy_from_the_elements_in_mid_gap": {"VASP_eV": 0.55, "dft_eV": 0.51, "difference_as_percent": -7.1}, "search_by_charge": {"+2": "It found no state more than 0.05 eV lower.", "+1": "It found no state more than 0.05 eV lower.", "−1": "It found no state more than 0.05 eV lower."}}}, "HSE06": {"method": {"name": "HSE06 supercell at one k-point, with the atoms relaxed from where r²SCAN left them after a search in PBEsol, and corrected for its size, with r²SCAN's changes of energy in a larger supercell of 144 atoms", "program": "Our DFT code, after the semilocal runs in VASP 6.6.1, with our own scripts for the search, the relaxations and the size correction", "known_error": "As it's run here, against 9 measured levels of interstitials (all in Si or Ge), this method was 0.13 eV off on average, or 12% of the gap (28% at worst), where guessing mid-gap is 26% off. Any that it didn't find in the gap (2) count as at its edge. That missed our pass mark, since it lacked over a fifth of the levels. It gave no value for 1 more. The tests of the method as it's run here weren't blind: the calculation, and our rules for which values count, were refined after results on those cases had been seen, though nothing was fitted to them."}, "values": {"host_band_gap_eV": 2.86, "stable_charges": [1, -1], "further_charges_may_be_stable": true, "transition_levels": [{"charges": "+1/-1", "above_valence_band_eV": 2.07, "below_conduction_band_eV": 0.79}]}}, "DD-RSH-CAM": {"method": {"name": "DD-RSH-CAM supercell at one k-point, with the atoms relaxed from where r²SCAN left them after a search in PBEsol, and corrected for its size, with r²SCAN's changes of energy in a larger supercell of 144 atoms", "program": "Our DFT code, after the semilocal runs in VASP 6.6.1, with our own scripts for the search, the relaxations and the size correction", "known_error": "As it's run here, against 9 measured levels of interstitials (all in Si or Ge), this method was 0.23 eV off on average, or 20% of the gap (54% at worst), and mostly too high, where guessing mid-gap is 26% off. Any that it didn't find in the gap (2) count as at its edge. That missed our pass mark, since it lacked over a fifth of the levels. It gave no value for 1 more. The tests of the method as it's run here weren't blind: the calculation, and our rules for which values count, were refined after results on those cases had been seen, though nothing was fitted to them."}, "values": {"host_band_gap_eV": 4.14, "stable_charges": [1, -1], "further_charges_may_be_stable": true, "transition_levels": [{"charges": "+1/-1", "above_valence_band_eV": 3.26, "below_conduction_band_eV": 0.89}]}}}, "agreement": "The functionals r²SCAN, HSE06 and DD-RSH-CAM agree that this defect can turn positive (a donor level) or negative (an acceptor level), and that it is stable at a charge of +1 and −1. A level counts here however deep it is, and needn't dope the crystal. Further charges may be stable in each. The one level that can be compared is (+1/−1): r²SCAN, HSE06 and DD-RSH-CAM put it 67%, 72% and 79% of the way up their gaps, and differ by 12% of the gap. These results aren't independent: the hybrids start from r²SCAN's structures and spins, or from each other's, and try no other charge, and r²SCAN takes HSE06's band edges.", "formation_energy_from_the_elements_in_mid_gap": {"about": "The guest comes from its element at 0 K, and any atom that it replaces returns to its own, so no compound limits their chemical potentials. The Fermi level is in the middle of HSE06's gap, and each method has its own lowest charge there. The elements have r²SCAN's structures and magnetic orders in each method, but for weak moments and moves worth under 0.05 eV, and any change that r²SCAN found in a larger supercell is added in each. Unless it's noted otherwise, the r²SCAN and rev-vdW-DF2 values are VASP's, shifted by our DFT code's difference from it on single points in r²SCAN. The HSE06 value comes from the same code and supercells as its levels, with no dispersion forces. The rev-vdW-DF2 value comes from single points in VASP on r²SCAN's structures and spins, at each charge within 0.5 eV of the lowest in r²SCAN. HSE06's and rev-vdW-DF2's formation energies haven't been checked against measurements.", "r²SCAN": {"program": "VASP, shifted towards our DFT code", "charge": 1, "energy_eV": 0.51}, "HSE06": {"program": "our DFT code", "charge": 1, "energy_eV": 0.67, "by_charge_with_fermi_level_at_valence_band_top_eV": {"+1": -0.76, "−1": 3.38}}, "rev-vdW-DF2": {"program": "VASP, shifted towards our DFT code", "charge": 1, "energy_eV": 0.55}, "agreement": {"on_the_sign": "they agree", "spread_eV": 0.16, "spread_as_percent_of_the_mean_size": 28}}, "explaining_quantities": {"about": "These are for the first supercell, and the charges that came out stable, except those whose energy is only an estimate. Each functional relaxes from the last one's structure, and stops once it's predicted to gain under 8 meV more (16 in r²SCAN, after its first step), so distances may be a few hundredths of an Å off its own minimum, or still the last one's. One k-point can split bonds that should be equal, by as much as 6% for a soft centre in a narrow gap, and so a splitting of that size doesn't show a real distortion. A guest's move off its site may be false too. Orbitals are Kohn–Sham ones at the supercell's one k-point, which misses the band edges, and count from that functional's own valence-band top with no correction for the cell's charge, so they aren't transition levels. The nearest atoms needn't all be bonded.", "host_band_edges_on_r²SCAN's_structure_with_the_mean_potentials_aligned": {"r²SCAN": {"valence_band_top_eV": 0.0, "conduction_band_bottom_eV": 1.8}, "HSE06": {"valence_band_top_eV": -0.92, "conduction_band_bottom_eV": 1.93}}, "host_static_permittivity_in_r²SCAN_principal_values": [9.6, 12.0, 12.0], "r²SCAN": {"moments_and_shares": "within VASP's atomic spheres", "by_charge": {"+2": {"is_settled": false, "nearest_atoms_Å": {"Sn": [2.12, 2.24, 2.25], "O": [2.3, 2.56]}, "largest_move_of_a_host_atom_Å": 2.04, "the_cell's_moment_μB": 1, "moment_on_the_guest_μB": 0.0, "highest_filled_orbital": {"eV": -0.23, "percent_on_the_guest": 0}, "lowest_empty_orbital": {"eV": 0.1, "percent_on_the_guest": 0}}, "+1": {"nearest_atoms_Å": {"Sn": [2.17, 2.17, 2.29], "O": [2.51, 2.62]}, "largest_move_of_a_host_atom_Å": 2.27, "the_cell's_moment_μB": 0, "highest_filled_orbital": {"eV": -0.18, "percent_on_the_guest": 0}, "lowest_empty_orbital": {"eV": 2.69, "percent_on_the_guest": 1}}, "-1": {"nearest_atoms_Å": {"O": [2.32, 2.32, 2.32, 2.33, 2.87, 2.88, 2.9], "Sn": [2.43, 2.43, 2.43, 2.46]}, "largest_move_of_a_host_atom_Å": 0.45, "the_cell's_moment_μB": 0, "highest_filled_orbital": {"eV": 0.04, "percent_on_the_guest": 20}, "lowest_empty_orbital": {"eV": 2.79, "percent_on_the_guest": 0}}}}, "HSE06": {"moments_and_shares": "Hirshfeld's and Voronoi's, in our DFT code", "by_charge": {"+2": {"is_settled": false, "nearest_atoms_Å": {"Sn": [2.12, 2.25, 2.26], "O": [2.3, 2.57]}, "largest_move_of_a_host_atom_Å": 2.07, "the_cell's_moment_μB": 1, "moment_on_the_guest_μB": 0.0, "highest_filled_orbital": {"eV": -0.2, "percent_on_the_guest": 0}, "lowest_empty_orbital": {"eV": 1.98, "percent_on_the_guest": 1}}, "+1": {"nearest_atoms_Å": {"Sn": [2.16, 2.17, 2.31], "O": [2.5, 2.62]}, "largest_move_of_a_host_atom_Å": 2.27, "the_cell's_moment_μB": 0, "highest_filled_orbital": {"eV": -0.09, "percent_on_the_guest": 0}, "lowest_empty_orbital": {"eV": 3.8, "percent_on_the_guest": 1}}, "-1": {"nearest_atoms_Å": {"O": [2.31, 2.31, 2.32, 2.32, 2.88], "Sn": [2.41, 2.42, 2.43, 2.45]}, "largest_move_of_a_host_atom_Å": 0.44, "the_cell's_moment_μB": 0, "highest_filled_orbital": {"eV": -0.01, "percent_on_the_guest": 16}, "lowest_empty_orbital": {"eV": 3.87, "percent_on_the_guest": 0}}}}, "DD-RSH-CAM": {"moments_and_shares": "Hirshfeld's and Voronoi's, in our DFT code", "by_charge": {"+2": {"is_settled": false, "nearest_atoms_Å": {"Sn": [2.12, 2.25, 2.27], "O": [2.31, 2.56]}, "largest_move_of_a_host_atom_Å": 2.12, "the_cell's_moment_μB": 1, "moment_on_the_guest_μB": 0.0, "highest_filled_orbital": {"eV": -0.2, "percent_on_the_guest": 0}, "lowest_empty_orbital": {"eV": 4.02, "percent_on_the_guest": 1}}, "+1": {"nearest_atoms_Å": {"Sn": [2.14, 2.16, 2.33], "O": [2.49, 2.61]}, "largest_move_of_a_host_atom_Å": 2.28, "the_cell's_moment_μB": 0, "highest_filled_orbital": {"eV": -0.01, "percent_on_the_guest": 0}, "lowest_empty_orbital": {"eV": 5.15, "percent_on_the_guest": 1}}, "-1": {"nearest_atoms_Å": {"O": [2.29, 2.29, 2.29, 2.3], "Sn": [2.42, 2.42, 2.43, 2.46]}, "largest_move_of_a_host_atom_Å": 0.42, "the_cell's_moment_μB": 0, "highest_filled_orbital": {"eV": 0.07, "percent_on_the_guest": 17}, "lowest_empty_orbital": {"eV": 5.23, "percent_on_the_guest": 0}}}}}, "structure": {"host": {"relaxed_in": "r²SCAN", "relaxed_by": "our DFT code", "cell": {"a": 4.759, "c": 3.201}, "sites": [["Sn", "2a", 0, 0, 0], ["O", "4f", 0.3059, 0.3059, 0]], "starting_structure": "a measured one from the Crystallography Open Database"}, "defect_in_r²SCAN": {"supercell_vectors_Å": [[9.519, 0.0, 0.0], [0.0, 9.519, 0.0], [0.0, 0.0, 9.603]], "the_16_nearest_atoms_from_the_guest_by_charge_Å": {"+2, not settled": [["Sn", 0.81, 1.16, 1.58], ["Sn", 0.78, 1.15, -1.76], ["Sn", -1.66, -1.52, 0.02], ["O", -1.98, 0.17, -1.15], ["O", 1.59, 2.01, -0.1], ["O", 2.19, -0.35, 1.5], ["O", 2.14, -0.36, -1.7], ["O", -0.7, -2.24, 1.58], ["O", -0.79, -2.18, -1.68], ["O", -0.77, 2.47, 1.46], ["O", -2.57, -0.39, 1.48], ["O", -0.21, 0.17, 3.08], ["O", -0.72, 2.54, -1.69], ["O", 1.6, -2.74, -0.1], ["O", -0.23, 0.14, -3.26], ["Sn", 3.08, -1.31, -0.11]], "+1": [["Sn", -1.67, 1.38, 0.06], ["Sn", 0.87, -1.19, -1.59], ["Sn", 0.95, -1.12, 1.75], ["O", -0.95, -1.98, 1.21], ["O", 1.68, -2.01, 0.09], ["O", 2.25, 0.32, -1.52], ["O", -0.67, 2.2, -1.52], ["O", -0.64, 2.16, 1.64], ["O", 2.25, 0.39, 1.65], ["O", -2.47, 0.31, -1.49], ["O", -2.49, 0.35, 1.63], ["O", -0.65, -2.54, -1.53], ["O", -0.11, -0.21, -3.1], ["O", 1.72, 2.75, 0.08], ["O", -0.12, -0.22, 3.24], ["Sn", 3.19, 1.3, 0.06]], "-1": [["O", -1.22, 1.77, -0.86], ["O", 1.78, 1.2, 0.89], ["O", 1.21, -1.79, -0.86], ["O", -1.77, -1.22, 0.89], ["Sn", 0.0, 2.3, 0.77], ["Sn", 2.31, -0.02, -0.74], ["Sn", -2.32, -0.01, -0.74], ["Sn", -0.01, -2.34, 0.77], ["O", 1.39, 0.89, -2.35], ["O", -1.39, -0.92, -2.35], ["O", -0.91, 1.37, 2.38], ["O", 0.9, -1.4, 2.38], ["Sn", -0.04, 2.41, -2.41], ["Sn", 0.03, -2.44, -2.41], ["Sn", 2.42, 0.02, 2.44], ["Sn", -2.42, -0.05, 2.44]]}}}, "notes": {"on all the methods": ["Charges from +3 to −1 were calculated, in a supercell of 72 atoms whose images lie 9.5 Å apart. There, at one mean-value k-point, away from Γ, VASP relaxed 69 defect structures with PBEsol, and then, with r²SCAN, the best at each charge that the defect held. A relaxation stops, often at its first step in the second functional, once it is predicted to gain under 4 meV more in the first or 8 meV in the second (16 after its first step), and that gain is counted. One that runs out of steps may have up to 50 meV left. The size correction (after Kumagai and Oba) uses a static permittivity of 9.6 to 12.0 by axis. Of the structures in PBEsol, 40 began from random places, at charges of +2, +1, 0 and −1, and nine of these came to no usable end. Where PBEsol left other forms near the best there, the lowest few were relaxed in r²SCAN too. Last, eight in PBEsol began from the best structure of a nearby charge. That stage, with its finds carried to nearby charges, lowered the first supercell's own state by 0.14 eV at +1. Since the first supercell's size can decide between close structures, one more of them, at a charge of −1, was relaxed in r²SCAN in a larger one too. No clearly lower state came of that.", "Only its likeliest places and some random ones were calculated, so a lower one may have been missed.", "A guest that takes a host atom's site, and leaves that atom between the others, can count as this defect too, but the search often misses such forms. The values aren't compared with those of the two as separate defects, which may cost less.", "At a charge of +2 and +1 it has in effect taken one O's site in the first supercell, so the atom without a site is the host's.", "Only the nearest neighbours are listed, so longer bonds may be left out.", "Every value leaves out spin–orbit coupling, which in r²SCAN hardly changes the host's gap.", "The host was relaxed with its symmetry kept. On a coarser k-mesh that both codes took, VASP's gap with the supercell's PAW files differs from our DFT code's in HSE06 by −0.016 eV (−0.5%), and in DD-RSH-CAM by −0.038 eV (−0.9%).", "DD-RSH-CAM's share of exact exchange comes from the electronic permittivity in r²SCAN, and wasn't made self-consistent. Fitted to the screening in the random-phase approximation on r²SCAN's bands, its inverse range is 1.46 Å⁻¹.", "The search can still miss a lower structure. In 91 settled defects of a random sample, twelve further random starting structures at each charge that they held lowered the least energy at some Fermi level by over 0.1 eV in 11, in r²SCAN's first supercell. The median of those falls was 0.4 eV (17% of the gap), and the largest 1.9 eV. Counting unstable charges too, 27 of 424 states fell by over 0.1 eV. This record's values include no such further random structures.", "At a charge of +1, the stage with random starts replaced the search's earlier state, for a gain of under 0.5 eV. That earlier state didn't go on to any larger supercell or hybrid, where it could be the lower. ", "To scale any error here, 0.1 eV is 3.5% of this crystal's gap in HSE06. The tests and other runs of ours that the methods' notes cite mostly used earlier builds of the programs."], "on r²SCAN": ["Aligned by the mean electrostatic potential, HSE06's valence-band top lies 0.92 eV below r²SCAN's, and its conduction-band bottom 0.13 eV above r²SCAN's, whose gap is 1.80 eV with the supercell's settings. Unless it is said below, a deep level stays put while those edges move, so its depth changes by that edge's shift.", "With r²SCAN, VASP also relaxed the states that are stable or nearly so in a larger supercell, of 144 atoms whose images lie 13.5 Å apart, and corrected them likewise. That changed their energies by +0.04 eV at +2, +0.03 eV at +1, 0.00 eV at 0 and +0.01 eV at −1. The results include those changes, while the structures and the relaxation that follows a capture are the first cell's. Any other charge takes the change of the nearest one that was repeated. Counting from the valence-band top, the first cell alone gave (+2/+1) at 0.45 eV; (+1/−1) at 1.91 eV. Not all of that is settled.", "The level (+1/−1) takes more than one electron at once (negative U), and there the charge 0 lies 0.25 eV higher.", "At a charge of −1, it has 4 O at 2.32 Å and 4 Sn at 2.43 to 2.46 Å. At a charge of +1, it has 3 Sn at 2.17 to 2.29 Å and 2 O at 2.51 to 2.62 Å, and one O atom has moved 2.3 Å away from it, and two O have formed a bond of 1.51 Å. At a charge of +2, with one unpaired electron and 63% of the atoms' spin on two O, it has 3 Sn at 2.12 to 2.25 Å and 2 O at 2.30 to 2.56 Å, and one O atom has moved 2.0 Å away from it, and two O have formed a bond of 1.43 Å.", "From its element at 0 K, whatever else that would form, it costs 2.43 eV less.", "At a charge of −1 the defect can capture a hole from the valence-band top, which frees 1.66 eV. The atoms then move, by 4.9 amu^½ Å in mass-weighted distance. Any error in HSE06's gap passes into these energies. This capture is at the level (0/−1), 1.66 eV above the valence-band top and 1.19 eV below the conduction-band bottom. That isn't among the levels above, since the state at a charge of 0 misses being stable by 0.25 eV where it comes nearest. In that state, with one unpaired electron and 91% of the atoms' spin on one F and two O, it has 6 O at 2.05 to 2.48 Å and 2 Sn at 2.32 to 2.41 Å. With the atoms held, the captured hole's level lies near its band as the supercell's own run has that, which needn't be at the edge from which these energies count. So it may be mixed with that band's states, which would weaken the forces, and the relaxation energy, the phonons' energy, the Huang–Rhys factor, the barrier and any emission aren't settled. The hole is taken from its band's edge, though by this method it first traps itself in this crystal, by 0.19 eV, which would lower the zero-phonon line by as much. In our tests of an earlier version of this method in GaN, emission peaks were 0.15 to 0.9 eV too low, or 4 to 26% of its gap.", "At a charge of +2 the last hole lies on the host, is repelled by the defect, and is bound by less than the valence-band top moves from r²SCAN to HSE06, so that charge isn't counted. Whether a charge more positive than +1 is stable isn't known, since that turns on an energy that this method can't give.", "These numbers aren't settled, and are only for information. With the Fermi level at the valence-band top, the formation energy came out at 1.08 eV at a charge of +2. Counted from the valence-band top, the runs put the level (+2/+1) at 0.44 eV.", "F₂ and O₂ are taken as no richer than at 1000 K and 1 bar, and all else is at 0 K.", "HSE06 often makes so wide a gap too narrow, by a few tenths of an eV or, in the widest, by over 2 eV, so levels may lie further from one edge or both than is given, and one just inside the true gap may be missed. The edges' error also passes into the formation energies of charged states, and of those with a shallow or localised carrier.", "The chemical potentials rest on energies at 0 K in r²SCAN, by our DFT code, of the elements, the host and any competing phases, each relaxed within its symmetry and searched for lower magnetic states in small cells. Those phases were picked from lists of known and predicted crystals by earlier calculations and learned potentials' estimates, so one may have been missed. Unmeasured cells that seem to be only the host with a little of the guest weren't counted.", "Between the charges +2 and +1 this F's Bader charge changes by only 0.01 e, so the carriers that make that difference probably lie mostly on the host's atoms.", "Between the charges +1 and −1 this F's Bader charge changes by only 0.04 e, so the carriers that make that difference probably lie mostly on the host's atoms."], "on HSE06": ["Our DFT code then relaxed the perfect cell and four of the defect's structures in HSE06, on the same lattice. The perfect cell's atoms hardly moved. The valence-band top and the gap of 2.86 eV are HSE06's by our DFT code for the crystal's own cell, whose atoms were relaxed likewise, but on a k-mesh and with its symmetry kept. That widened the gap by 0.01 eV.", "A charge of +2 isn't counted, since in r²SCAN the last carrier at +2 lies on the host, and is repelled by the defect.", "At each structure's end our DFT code searched for a lower electronic state, with the net spin free. The atoms were held in that search, so it can miss a state that is lower only once they have moved. For the states that count it found none more than 0.03 eV lower.", "With r²SCAN, VASP also relaxed the states that are stable or nearly so in a larger supercell, of 144 atoms whose images lie 13.5 Å apart, and corrected them likewise. That changed their energies by +0.04 eV at +2, +0.03 eV at +1, 0.00 eV at 0 and +0.01 eV at −1. HSE06 wasn't run in that cell, and its energies at those charges are given the same changes. Any other charge takes the change of the nearest one that was repeated.", "As the Fermi level rises through the gap, the defect's charge seems to go from +2 to +1, then −1. (+2/+1) isn't settled, and came out 0.44 eV above the valence-band top and 2.42 eV below the conduction-band bottom. (+1/−1) lies 2.07 eV above the valence-band top and 0.79 eV below the conduction-band bottom. It takes more than one electron at once (negative U), and there the charge 0 lies 0.45 eV higher.", "Counting from the valence-band top, the study from r²SCAN's energies, in HSE06's gap of 2.85 eV on r²SCAN's structure, has (+2/+1) at 0.44 eV; (+1/−1) at 1.91 eV. Not all of that study's levels are settled.", "At a charge of −1, it has 4 O at 2.31 Å and 4 Sn at 2.41 to 2.45 Å. At a charge of +1, it has 3 Sn at 2.16 to 2.31 Å and 2 O at 2.50 to 2.62 Å, and one O atom has moved 2.3 Å away from it, and two O have formed a bond of 1.47 Å. At a charge of +2, with one unpaired electron and 87% of the atoms' spin on two O, it has 3 Sn at 2.12 to 2.26 Å and 2 O at 2.30 to 2.57 Å, and one O atom has moved 2.1 Å away from it, and two O have formed a bond of 1.31 Å.", "The defect's own relaxation in HSE06 gained 0.26 eV at +2, 0.05 eV at +1, 0.13 eV at 0 and 0.01 eV at −1.", "The following capture's numbers are only for information, and aren't settled, since one of its two states isn't counted as stable. At a charge of −1 the defect can capture a hole from the valence-band top, which frees 1.62 eV. The atoms then move, by 5.3 amu^½ Å in mass-weighted distance, and give 1.64 eV to phonons, which is more than that, so it gives off no light. Of that relaxation, 0.26 eV is the correction for the cell's size, mostly for the ions' polarisation beyond it. The motion and its forces are only those within the cell. By the forces that set off that motion, the phonons' mean energy is 26 meV, and so the Huang–Rhys factor is 64. The two states' parabolas cross 0.00 eV up, which is the classical barrier to capture without light. Any error in HSE06's gap passes into these energies. This capture is at the level (0/−1), 1.62 eV above the valence-band top and 1.24 eV below the conduction-band bottom. That isn't among the levels above, since the state at a charge of 0 misses being stable by 0.45 eV where it comes nearest. In that state, with one unpaired electron and 90% of the atoms' spin on one O and one F, it has 2 O at 1.92 to 2.31 Å and 1 Sn at 2.24 Å.", "HSE06 often makes so wide a gap too narrow, by a few tenths of an eV or, in the widest, by over 2 eV, so levels may lie further from one edge or both than is given, and one just inside the true gap may be missed.", "The search can miss holes that are trapped on separate anions, and the hybrid was given a further start for them only where its notes say so, on one choice of atoms. So a state with several holes may lie lower than any here, by some tenths of an eV or more, which would move or add levels on the valence band's side."], "on DD-RSH-CAM": ["Our DFT code then relaxed the perfect cell and four of the defect's structures in DD-RSH-CAM, on the same lattice. The perfect cell's atoms moved by up to 0.01 Å, which gained 0.02 eV, and the defect's structures were given the same moves beforehand. The valence-band top and the gap of 4.14 eV are DD-RSH-CAM's by our DFT code for the crystal's own cell, whose atoms were relaxed likewise, but on a k-mesh and with its symmetry kept. That widened the gap by 0.02 eV. DD-RSH-CAM's share of exact exchange falls from 100% at short range to 24% at long range, which is the inverse of the crystal's electronic permittivity, and is half way between at 0.3 Å.", "A charge of +2 isn't counted, since in r²SCAN the last carrier at +2 lies on the host, and is repelled by the defect.", "At each structure's end our DFT code searched for a lower electronic state, with the net spin free. The atoms were held in that search, so it can miss a state that is lower only once they have moved. For the states that count it found none more than 0.03 eV lower.", "With r²SCAN, VASP also relaxed the states that are stable or nearly so in a larger supercell, of 144 atoms whose images lie 13.5 Å apart, and corrected them likewise. That changed their energies by +0.04 eV at +2, +0.03 eV at +1, 0.00 eV at 0 and +0.01 eV at −1. DD-RSH-CAM wasn't run in that cell, and its energies at those charges are given the same changes. Any other charge takes the change of the nearest one that was repeated.", "As the Fermi level rises through the gap, the defect's charge seems to go from +2 to +1, then −1. (+2/+1) isn't settled, and came out 1.54 eV above the valence-band top and 2.60 eV below the conduction-band bottom. (+1/−1) lies 3.26 eV above the valence-band top and 0.89 eV below the conduction-band bottom. It takes more than one electron at once (negative U), and there the charge 0 lies 0.37 eV higher.", "Counting from the valence-band top, the study from r²SCAN's energies, in HSE06's gap of 2.9 eV, has (+2/+1) at 0.44 eV; (+1/−1) at 1.91 eV. That puts (+2/+1) 2.41 eV and (+1/−1) 0.94 eV below HSE06's conduction-band bottom. Not all of that study's levels are settled.", "At a charge of −1, it has 4 O at 2.29 Å and 4 Sn at 2.42 to 2.46 Å. At a charge of +1, it has 3 Sn at 2.14 to 2.33 Å and 2 O at 2.49 to 2.61 Å, and one O atom has moved 2.3 Å away from it, and two O have formed a bond of 1.44 Å. At a charge of +2, with one unpaired electron and 91% of the atoms' spin on two O, it has 3 Sn at 2.12 to 2.27 Å and 2 O at 2.31 to 2.56 Å, and one O atom has moved 2.1 Å away from it, and two O have formed a bond of 1.28 Å.", "The defect's own relaxation in DD-RSH-CAM gained 0.49 eV at +2, 0.12 eV at +1, 0.31 eV at 0 and 0.05 eV at −1.", "The following capture's numbers are only for information, and aren't settled, since one of its two states isn't counted as stable. At a charge of −1 the defect can capture a hole from the valence-band top, which frees 2.89 eV. The atoms then move, by 5.3 amu^½ Å in mass-weighted distance, and give 2.01 eV to phonons, so the emission peaks at 0.88 eV. Of that relaxation, 0.29 eV is the correction for the cell's size, mostly for the ions' polarisation beyond it. The motion and its forces are only those within the cell. By the forces that set off that motion, the phonons' mean energy is 42 meV, and so the Huang–Rhys factor is 47. That makes the band 0.69 eV wide at half its height in the cold, and 0.84 eV at 300 K. The two states' parabolas cross 0.10 eV up, which is the classical barrier to capture without light. Any error in DD-RSH-CAM's gap passes into these energies. This capture is at the level (0/−1), 2.89 eV above the valence-band top and 1.25 eV below the conduction-band bottom. That isn't among the levels above, since the state at a charge of 0 misses being stable by 0.37 eV where it comes nearest. In that state, with one unpaired electron and 67% of the atoms' spin on one O, it has 1 O at 1.91 Å and 1 Sn at 2.17 Å.", "In our tests on oxides of Zn, Cd or main-group metals, DD-RSH-CAM's gap was usually wider than the measured one, in nine of them by 0.7 eV on average. So this gap may be too wide, and levels may lie nearer one edge or both than is given.", "The search can miss holes that are trapped on separate anions, and the hybrid was given a further start for them only where its notes say so, on one choice of atoms. So a state with several holes may lie lower than any here, by some tenths of an eV or more, which would move or add levels on the valence band's side."]}, "run_times": ["HSE06 single point, with a search for lower states, in our DFT code (72 atoms): 282 s on 8 vCPUs (AMD EPYC).", "HSE06 relaxation, with a search for lower states, in our DFT code, 5 runs (72 to 73 atoms): 13 to 40 s each on one H200.", "HSE06 band edges of the host in our DFT code (6 atoms): 7 s on 16 vCPUs (AMD EPYC).", "HSE06 relaxation of the host's own cell in our DFT code (6 atoms): 16 s on 8 vCPUs (AMD EPYC).", "HSE06 band edges of the host in our DFT code (6 atoms): 15 s on 8 vCPUs (AMD EPYC).", "DD-RSH-CAM single point, with a search for lower states, in our DFT code (72 atoms): 334 s on 8 vCPUs (AMD EPYC).", "DD-RSH-CAM relaxation, with a search for lower states, in our DFT code (72 atoms): 16 s on one H100.", "DD-RSH-CAM band edges of the host in our DFT code (6 atoms): 11 s on 16 vCPUs (AMD EPYC).", "DD-RSH-CAM relaxation of the host's own cell in our DFT code (6 atoms): 16 s on 8 vCPUs (AMD EPYC).", "DD-RSH-CAM band edges of the host in our DFT code (6 atoms): 15 s on 8 vCPUs (AMD EPYC).", "DD-RSH-CAM relaxation, with a search for lower states, in our DFT code, 4 runs (73 atoms): 20 to 54 s each on one H200.", "HSE06 single point, with a search for lower states, in our DFT code (73 atoms): 18 s on one H200.", "DD-RSH-CAM single point, with a search for lower states, in our DFT code (73 atoms): 27 s on one H200.", "HSE06 single point of a reference in our DFT code (2 atoms): 5 s on 8 vCPUs (AMD EPYC).", "r²SCAN single point, with a search for lower states, in our DFT code, 4 runs (72 to 73 atoms): 33 to 54 s each on 8 vCPUs (AMD EPYC, Intel Xeon).", "r²SCAN single point of a reference in our DFT code (2 atoms): 5 s on 8 vCPUs (AMD EPYC)."]}